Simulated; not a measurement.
{"formula": "TlMnBr4", "space_group": "P-1", "property": "refractive index and optical absorption", "method": {"name": "r²SCAN+U+rVV10 by independent particles, moved to HSE06's gap, without excitons, local fields, phonons or spin–orbit coupling", "program": "dft", "known_error": "We have no test on magnets, and in our tests on 54 other crystals with direct gaps over 1.2 eV, it missed the refractive index measured below the gap by 3% on average."}, "notes": ["Spin–orbit coupling, which is left out, narrows the band gap by an estimated 0.06 eV, and may move the onsets by as much.", "HSE06 can hold up moments and open a false gap in a compound that is really a metal, as many with one d electron or a mixed valence are.", "The onsets share the error of HSE06's gap. In our tests on 44 magnetic insulators of 3d metals, HSE06 missed the measured gap, mostly an edge of absorption, by 0.7 eV on average, and was usually too wide.", "The remaining notes are on the crystal's structure and ground state.", "In our tests on five chlorides and bromides, the gap in r²SCAN with a U was up to 1.5 eV too narrow.", "r²SCAN+U+rVV10 can choose the wrong magnetic order, or give one to a crystal that really has none."], "caution": "Some of these results are doubtful; see the notes after them.", "values": {"refractive_index_at_long_wavelengths": 2.46, "electronic_permittivity": 6.04, "refractive_index_at_589_nm": 2.05, "refractive_index_at_589_nm_by_polarisation": {"at 36° from a": 1.54, "at 51° from b": 2.0, "at 39° from c": 2.57}, "birefringence_at_long_wavelengths": 0.649, "birefringence_at_589_nm": 1.031, "abbe_number": null, "onset_of_direct_absorption_at_1_per_μm_eV": 1.16, "onset_above_band_gap_eV": 0.24, "onset_of_direct_absorption_at_10_per_μm_eV": 1.64, "direct_absorption_at_589_nm_per_μm": 13, "efficiency_of_an_ideal_solar_cell_0.5_μm_thick_by_direct_absorption_percent": 24.7}, "structure": {"cell": {"a": 3.959, "b": 6.2, "c": 8.161, "alpha": 110.97, "beta": 90.32, "gamma": 102.14}, "sites": [["Tl", "1a", 0, 0, 0], ["Mn", "1f", 0.5, 0, 0.5], ["Br", "2i", 0.1449, 0.2437, 0.4269], ["Br", "2i", 0.3988, 0.7151, 0.1904]], "relaxed_in": "r²SCAN+U+rVV10 (U = 1.7 eV on Mn)", "starting_structure": "a calculated one from the Alexandria database"}, "ground_state": {"method": "r²SCAN+U+rVV10", "program": "dft", "energy_above_hull_meV_per_atom": 120, "magnetic_order": "antiferromagnetic"}, "notes_on_the_results": {"notes": ["Every transition is moved up by 0.62 eV, which makes the least direct gap 1.06 eV, as in HSE06. The band gap in HSE06 is 0.92 eV, and without phonons nothing is absorbed between the two.", "The transition across r²SCAN+U+rVV10's least direct gap is weak: its Kane energy 2|p|²/m is 0.05 eV, as a mean over polarisations. The first transition at that point whose mean Kane energy is 1 eV or more lies 3.01 eV higher.", "Some polarisation reaches 1 per μm at 1.07 eV, and at 1.34 eV all of them do, a spread of 0.26 eV. The first polarisation lies at 35° from b and the last at 39° from a, 72° apart.", "Up to 8 eV, the mean ε₂, smoothed by 0.1 eV, has peaks of 5.2 at 1.8 eV, 3.2 at 4.3 eV, 3.8 at 5.3 eV and 5.5 at 6.9 eV.", "Light of 589 nm lies above the direct gap, so the index there is the real part of a complex one, which we haven't tested and which can change fast with the wavelength. The mean index doesn't rise from 656 nm to 486, where it is 2.17 and 1.93, so it has no Abbe number.", "Sunlight (AM1.5G) offers 52.1 mA/cm² above the band gap of 0.92 eV, of which a film 500 nm thick on a mirror, with no reflection at its front, absorbs 42.9 by direct transitions. With only the radiative loss of a perfect absorber with that gap, a film's efficiency would be 24.7%. That is as uncertain as the absorption near the edge.", "The shift exceeds the gap that it corrects, so the strength of the absorption near the edge is uncertain. Where that absorption is strong, the index is uncertain too, even at long wavelengths. In a magnet one shift for all transitions is crude, and those within an ion's own shell, which colour many such crystals, are missing. Local fields would lower the index and the absorption most for light polarised perpendicular to its layers. In our tests on four layered semiconductors, that index less the one within the layers was 0.2 to 0.6 too high, so a large birefringence may be half the real one, and a small one many times too small or of the wrong sign. If p, d or f levels of Tl form a band edge, spin–orbit coupling mixes them, which can brighten a weak or forbidden transition, though not one that parity forbids, and can shrink the spread between polarisations."]}, "run_times": {"this_property": ["HSE06 single point with band energies, 2 runs (12 atoms, 24 k-points, bands at 5 k-points, spin-polarised): 44 to 46 s each on 16 vCPUs (Intel Xeon).", "PBEsol+U single point, 2 runs (12 atoms, 12 k-points, spin-polarised): 9 to 10 s each on 4 vCPUs (Intel Xeon).", "PBEsol+U search for the lowest filling of the orbitals (12 atoms, 12 k-points, spin-polarised, light settings): 8 s on 4 vCPUs (Intel Xeon).", "r²SCAN+U+rVV10 single point with independent-particle optics (12 atoms, 108 k-points, 130 bands, k·p interpolation between the k-points, spin-polarised): 80 s on 16 vCPUs (Intel Xeon).", "r²SCAN+U+rVV10 single point with independent-particle optics (12 atoms, 108 k-points, 1 k-point for the optics, 27 empty bands, spin-polarised): 64 s on 16 vCPUs (Intel Xeon).", "Together these used 64 vCPU-minutes."]}}